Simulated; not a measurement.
{"formula": "Co2Al9", "space_group": "P2_1/c", "property": "Raman spectrum", "method": {"name": "harmonic modes at Γ, from force constants by perturbation theory in r²SCAN", "program": "The DFT code, with our own scripts for the modes and their symmetries", "known_error": "In our tests on 8 metals, half of 23 measured Raman lines were met within 2.1%, but three were 13 to 15% off."}, "notes": ["The lines' areas aren't calculated.", "The k-points can move a metal's low modes far: in our tests a denser mesh raised one by half in one metal, and made a large imaginary one real in another."], "caution": "Some of these results are doubtful; see the notes after them.", "structure": {"cell": {"a": 6.144, "b": 6.234, "c": 8.473, "beta": 95.11}, "sites": [["Co", "4e", 0.2636, 0.1179, 0.8335], ["Al", "2a", 0, 0, 0], ["Al", "4e", 0.0874, 0.71, 0.2296], ["Al", "4e", 0.216, 0.1141, 0.5435], ["Al", "4e", 0.3905, 0.6915, 0.4972], ["Al", "4e", 0.4068, 0.0362, 0.267]], "relaxed_in": "r²SCAN", "starting_structure": "a calculated one from the Materials Project"}, "values": {"lines_allowed_by_symmetry": 30, "strongest_line_cm-1": null, "strongest_line_percent_of_area": null, "strongest_line_efficiency_1e-9_per_cm_per_sr": null, "total_efficiency_1e-9_per_cm_per_sr": null, "lines": [{"frequency_cm-1": 125, "symmetry": "Ag", "kinetic_energy_and_motion": "Al 85%, Co 15%"}, {"frequency_cm-1": 130, "symmetry": "Bg", "kinetic_energy_and_motion": "Al 86%"}, {"frequency_cm-1": 156, "symmetry": "Bg", "kinetic_energy_and_motion": "Al 95%"}, {"frequency_cm-1": 158, "symmetry": "Ag", "kinetic_energy_and_motion": "Al 80%, Co 20%"}, {"frequency_cm-1": 165, "symmetry": "Bg", "kinetic_energy_and_motion": "Al 71%, Co 29%"}, {"frequency_cm-1": 190, "symmetry": "Ag", "kinetic_energy_and_motion": "Al 71%, Co 29%"}, {"frequency_cm-1": 198, "symmetry": "Ag", "kinetic_energy_and_motion": "Al 86%"}, {"frequency_cm-1": 204, "symmetry": "Ag", "kinetic_energy_and_motion": "Al 62%, Co 38%"}, {"frequency_cm-1": 205, "symmetry": "Bg", "kinetic_energy_and_motion": "Al 92%"}, {"frequency_cm-1": 225, "symmetry": "Bg", "kinetic_energy_and_motion": "Co 60%, Al 40%"}, {"frequency_cm-1": 226, "symmetry": "Bg", "kinetic_energy_and_motion": "Al 91%"}, {"frequency_cm-1": 228, "symmetry": "Ag", "kinetic_energy_and_motion": "Al 63%, Co 37%"}, {"frequency_cm-1": 234, "symmetry": "Ag", "kinetic_energy_and_motion": "Al 85%"}, {"frequency_cm-1": 237, "symmetry": "Bg", "kinetic_energy_and_motion": "Co 56%, Al 44%"}, {"frequency_cm-1": 252, "symmetry": "Bg", "kinetic_energy_and_motion": "Al 59%, Co 41%"}, {"frequency_cm-1": 256, "symmetry": "Ag", "kinetic_energy_and_motion": "Al 50%, Co 50%"}, {"frequency_cm-1": 260, "symmetry": "Bg", "kinetic_energy_and_motion": "Al 72%, Co 28%"}, {"frequency_cm-1": 260, "symmetry": "Ag", "kinetic_energy_and_motion": "Al 82%, Co 18%"}, {"frequency_cm-1": 274, "symmetry": "Ag", "kinetic_energy_and_motion": "Al 82%, Co 18%"}, {"frequency_cm-1": 299, "symmetry": "Bg", "kinetic_energy_and_motion": "Al 88%"}, {"frequency_cm-1": 304, "symmetry": "Ag", "kinetic_energy_and_motion": "Al 77%, Co 23%"}, {"frequency_cm-1": 305, "symmetry": "Bg", "kinetic_energy_and_motion": "Al 90%"}, {"frequency_cm-1": 325, "symmetry": "Ag", "kinetic_energy_and_motion": "Al 97%"}, {"frequency_cm-1": 333, "symmetry": "Bg", "kinetic_energy_and_motion": "Al 95%"}, {"frequency_cm-1": 335, "symmetry": "Bg", "kinetic_energy_and_motion": "Al 94%"}, {"frequency_cm-1": 336, "symmetry": "Ag", "kinetic_energy_and_motion": "Al 94%"}, {"frequency_cm-1": 358, "symmetry": "Ag", "kinetic_energy_and_motion": "Al 97%"}, {"frequency_cm-1": 373, "symmetry": "Bg", "kinetic_energy_and_motion": "Al 88%"}, {"frequency_cm-1": 383, "symmetry": "Ag", "kinetic_energy_and_motion": "Al 88%"}, {"frequency_cm-1": 396, "symmetry": "Bg", "kinetic_energy_and_motion": "Al 96%"}], "optical_modes_by_where_symmetry_allows_them": {"Raman": "15Ag + 15Bg", "infrared": "17Au + 16Bu"}}, "ground_state": {"method": "r²SCAN", "program": "dft", "energy_above_hull_meV_per_atom": 0, "magnetic_order": "none"}, "notes_on_the_results": {"notes": ["In r²SCAN the crystal has no gap, so any laser would be in resonance.", "A separate calculation of its harmonic spectrum, by frozen waves, found no imaginary mode at its own wavevectors."]}, "run_times": {"this_property": ["r²SCAN DFPT Γ-point phonons with their ground state (22 atoms, 280 k-points): 62 min on 16 vCPUs (AMD EPYC)."]}}